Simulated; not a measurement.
{"formula": "AgPdSn2F11", "space_group": "C2/m", "property": "altermagnetism and spin splitting", "method": {"name": "r²SCAN", "program": "dft", "known_error": "Its classing of a given order agreed with a second analysis for all 137 antiferromagnets in our tests, so it is as sure as the calculated order and structure."}, "notes": ["In the calculated order, spins are opposed in all of the Pd–Pd pairs at 5.76 Å and in none at 6.92 Å. The real crystal's pattern can be another.", "The values leave out spin–orbit coupling.", "The remaining notes are on the crystal's structure and ground state.", "r²SCAN can choose the wrong magnetic order, or give one to a crystal that really has none."], "caution": "The crystal's structure or ground state is in some doubt; see the notes after the results.", "values": {"is_altermagnet": false, "largest_spin_moment_within_a_sphere_μB": 1.45}, "structure": {"cell": {"a": 9.207, "b": 6.917, "c": 7.738, "beta": 114.21}, "sites": [["Ag", "2a", 0, 0, 0], ["Pd", "2c", 0, 0, 0.5], ["Sn", "4i", 0.491, 0, 0.7629], ["F", "2d", 0, 0.5, 0.5], ["F", "4g", 0, 0.336, 0], ["F", "4i", 0.2587, 0, 0.666], ["F", "4i", 0.2802, 0, 0.1246], ["F", "8j", 0.0234, 0.215, 0.3084]], "relaxed_in": "r²SCAN", "starting_structure": "a calculated one from the Open Quantum Materials Database"}, "ground_state": {"method": "r²SCAN", "program": "dft", "energy_above_hull_meV_per_atom": 23, "magnetic_order": "antiferromagnetic"}, "notes_on_the_results": {"notes": ["It isn't an altermagnet, since a translation takes one spin's atoms to the other's, which makes the two spins' bands the same at every k-point. None of the orders that were searched is one.", "The remaining notes are on the crystal's structure and ground state.", "Without a U, the gap in r²SCAN of a compound with moments on an open d shell can be several times too narrow."]}}